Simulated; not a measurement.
{"material": "amorphous Ga₀.₇P₀.₃O₁.₈ on Si", "family": "amorphous insulators on silicon, germanium and other cubic channels", "design": {"channel": "Si", "host": "Ga", "guest": "P", "share": 0.3, "nitrogen": 0}, "what": "band alignment of amorphous Ga₀.₇P₀.₃O₁.₈ and Si(001), as the mean of 10 stacks", "method": "A stack is periodic, with two abrupt interfaces on Si(001), and has no native oxide, interlayer, hydrogen or fixed charge. The insulator has just enough extra anions to take the electrons of the faces' cut bonds. The insulator was melted and quenched between the faces by the learned potential PET-MAD, with every mass set to 25 u, under restraints that keep the channel whole, its back bonds free of anions, the anions apart and the film unpolarised. Then r²SCAN relaxed it for up to about eight steps at one k-point, with the channel's inner planes held, and lined up the two sides by the potentials at their atoms. The insulator's edges are medians over 6 cells of the glass alone, which PET-MAD quenched and r²SCAN relaxed. They are from PBE0 with 1/ε∞ of exact exchange, in one snapshot of PET-MAD's zero-point and 300 K vibrations. The channel's edges are HSE06's at r²SCAN's lattice, with the valence edge raised as spin–orbit coupling raises r²SCAN's. The code is our DFT code, but for the channel's lattice and spin–orbit shift and the glass's ε∞, which are VASP's. The optical permittivity is from r²SCAN in VASP.", "check_against_measurements": {"summary": "This method failed its check, against internal photoemission from one group on 12 channels and photoemission from seven groups on silicon. Between channels, a change in the insulator's conduction edge over the channel's valence edge was 0.68 eV off (root mean square), where 0.5 was allowed and predicting no change gives 0.70. A change of insulator was 0.69 eV off for electrons, against 0.64, and 0.87 for holes, against 0.92. Without silica, both were about twice as far off as predicting no change. Against internal photoemission, the conduction edges of insulators other than silica lay 0.5 eV too low on silicon, on average, and 0.5 eV too high on germanium. Barriers for holes were 0.7 eV too high on average, and Al₂O₃'s and HfO₂'s on silicon 0.9 to 2.3 eV too high. Nine of the alloy channels weren't compared, SiGe among them. The channel's gap, which the barrier for electrons subtracts, is unchecked, as are the density, the permittivity and the bonds.", "properties": {}}, "caveats": ["The potential feels no long-range field, and it sets where the ions near the interface end up, and so the interface's dipole. Melting eight pairs again in r²SCAN moved their mean barriers by up to 0.7 eV, and the standard errors leave that out.", "A stack has a gap if r²SCAN gives it over 0.3 eV at its one k-point. The others are averaged in, and the mean is unsound if they are the majority.", "By our own rule, a cell is partly crystallised if its cations' strongest Bragg peak is over half a perfect crystal's. Glassy ones have 0.15 to 0.4 of it, and some lie between.", "The hybrid's gaps of these glasses can miss those of real films by about 2 eV either way. Silica's is 9.9 eV against a measured 8.9 (Afanas'ev and Stesmans, 2000)."], "percent_of_stacks_with_a_gap": 30.0, "channel_gap_ev": 1.117, "values": {"electron_barrier_ev": null, "hole_barrier_ev": null, "insulator_gap_ev": 6.659, "density_g_cm3": 3.506, "optical_permittivity": 2.563}, "standard_errors_of_sampling": {"electron_barrier_ev": 0.152, "hole_barrier_ev": 0.167, "insulator_gap_ev": 0.088, "density_g_cm3": 0.059, "optical_permittivity": 0.036}, "standard_deviation_between_stacks_ev": 0.453, "with_the_glass_edges_from": {"r2scan": {"electron_barrier_ev": null, "hole_barrier_ev": null}, "hse06": {"electron_barrier_ev": null, "hole_barrier_ev": null}, "dielectric_dependent_pbe0_at_rest": {"electron_barrier_ev": null, "hole_barrier_ev": null}}, "partly_crystallised_but_counted_with_the_rest": {"stacks": "0 of 10", "cells_of_the_glass": "0 of 6"}, "definitions": "The barrier for holes is the channel's valence edge less the insulator's, and that for electrons is the insulator's conduction edge less the channel's. By our own rule, the glass's valence edge passes over one filled level for every 20 anions, which in oxides usually puts it 0.2 to 0.7 eV under the highest, and with nitrogen can put it further. Its conduction edge passes over up to as many empty levels that are spread over fewer than ten atoms.", "notes_on_the_results": {"why_null": "Most of this design's stacks have no gap, so charge can cross their interfaces and pin the line-up. The mean barriers are left null, as are those of each stack with no gap."}, "run_times": ["r²SCAN and HSE06 on the channel's crystal in our DFT code (8 atoms): 26 s on 16 vCPUs (Intel Xeon).", "melt, quench and vibrations of the glass with PET-MAD, 6 runs (112 atoms): 981 to 3,037 s each on 4 vCPUs (AMD EPYC, Intel Xeon).", "r²SCAN relaxation of the glass in our DFT code, 6 runs (112 atoms): 212 to 988 s each on 16 vCPUs (AMD EPYC, Intel Xeon).", "levels of the glass in our DFT code, once with HSE06 and twice with dielectric-dependent PBE0, 6 runs (112 atoms): 324 to 990 s each on 16 vCPUs (AMD EPYC, Intel Xeon).", "melt and quench of the insulator on the channel with PET-MAD, 10 runs (233 atoms): 658 to 1,664 s each on 16 vCPUs (AMD EPYC, Intel Xeon).", "r²SCAN relaxation of the stack in our DFT code, 10 runs (233 atoms): 128 to 502 s each on 16 vCPUs (AMD EPYC, Intel Xeon)."]}